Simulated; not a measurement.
{"formula": "Pd2AuSn4", "space_group": "R-3m", "property": "optical response and colour of a metal", "method": {"name": "r²SCAN", "program": "dft", "known_error": "In our tests on 21 metals, its reflectance near 633 nm missed the measured one by 4 percentage points in the median, but by 19 to 28 in copper, TiN and AuAl₂, and in an earlier test by 38 in VN."}, "notes": ["The spectrum is that of independent particles, without local fields or spin–orbit coupling. The free electrons' damping isn't calculated, but taken as 0.1 eV. The transitions between bands are smeared by 0.1 eV, and their lifetimes, which would smooth peaks and dips, are left out.", "A reflectance is a flat surface's at normal incidence, and the colour is that of its mirror reflection in daylight. They and ε are means over polarisations. The film is free-standing and has that mean ε, and the sunlight is AM1.5G. The sphere is far smaller than the wavelength, and a value for a range is a mean over photon energy. The dip is the lowest clear local minimum from 390 to 750 nm, and its place is only rough.", "The lowest plasmon is taken as the first energy at which ε₁ rises through zero with an ε₂ under 2, or under 5 if that zero is sharp. The strongest peak of energy loss can lie far higher. Over 8 eV ε₁ often grazes zero, so the plasmon can be many eV wide, and another zero could have counted. Its energy hasn't been tested against measurement."], "values": {"unscreened_plasma_energy_of_free_electrons_eV": 6.17, "least_unscreened_plasma_energy_over_polarisations_eV": 5.2, "polarisation_of_plasmon_and_onset": "across c", "lowest_plasmon_eV": 13.23, "interband_onset_eV": null, "reflectance_percent": {"450 nm": 69, "550 nm": 67, "633 nm": 61, "650 nm": 60}, "permittivity_at_633_nm": {"ε1": -4.0, "ε2": 23}, "dip_in_reflectance": {"wavelength_nm": 650, "reflectance_percent": 60}, "interband_ε2": {"0.5 eV": 66, "0.75 eV": 40, "1 eV": 38, "1.25 eV": 33, "1.5 eV": 26, "2 eV": 24, "3 eV": 11, "5 eV": 5.3}, "plasmonic_quality_−ε1/ε2_at_633_nm": 0.17, "colour_CIELAB": {"L*": 85, "a*": -4, "b*": -3, "C*": 5}, "sunlight_absorbed_by_an_opaque_piece_percent": 30, "daylight_through_a_10_nm_film_percent": 16, "width_of_hyperbolic_range_eV": 0.0, "absorption_of_a_small_sphere_in_water_um2_per_um3": {"400 to 700 nm": 12, "700 to 1350 nm": 4.0}, "mean_interband_ε2_from_800_to_2500_nm": 38}, "structure": {"cell": {"a": 4.364, "c": 27.99}, "sites": [["Pd", "6c", 0, 0, 0.0994], ["Au", "3a", 0, 0, 0], ["Sn", "6c", 0, 0, 0.1993], ["Sn", "6c", 0, 0, 0.3848]], "relaxed_in": "r²SCAN", "starting_structure": "a calculated one from the Alexandria database"}, "ground_state": {"method": "r²SCAN", "program": "dft", "energy_above_hull_meV_per_atom": 0, "magnetic_order": "none"}, "notes_on_the_results": {"notes": ["The free electrons' plasma energy is 6.17 eV (6.6 across c and 5.2 along c). The plasmon is given for light polarised across c, where the crystal conducts best. With the transitions between bands, the lowest plasmon lies at 13.23 eV, where that polarisation's ε₁ rises through zero and ε₂, with the free electrons' part, is 1.0.", "Up to 8 eV, the mean ε₂ of the transitions between bands has a local peak of 26 at 2.2 eV. For light polarised across c, the ε₂ of the transitions between bands is already over 1 at 0.3 eV, the lowest energy that is looked at, so no onset is given. A clear window, in which it stays under 1 just above the plasmon, is looked for only where the plasmon lies under 5 eV.", "At 633 nm, by axis, ε is −9.1 + 23i across c and 6.2 + 24i along c. Depending on the polarisation, it reflects 64% across c and 53% along c, a contrast of 11 points.", "The absorption of a small sphere of it in water has no strong, clear peak between 0.5 and 5 eV, but rises to 89 μm² per μm³ by 5 eV. The sphere's plasmon needs ε₁ near −3.5 and a small ε₂.", "From 1.78 eV to 2.19 eV, ε₁ is negative for one polarisation and positive for another. But to count as hyperbolic it has to be larger in size than ε₂ in both, and no such range is 0.05 eV wide. Within that stretch it comes nearest at 1.96 eV, where ε is −9.1 + 23i across c and 6.2 + 24i along c."]}, "run_times": {"this_property": ["r²SCAN single point with independent-particle optics (7 atoms, 400 k-points, 54 empty bands, k·p interpolation between the k-points): 16 min on 4 vCPUs (AMD EPYC)."]}}